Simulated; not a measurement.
{"material": "amorphous Al₂O₃", "defect": "In in place of Al", "method": "These results are calculated by density functional theory, in the hybrid HSE06 unless a key names another functional. The film is modelled by 6 periodic cells, with no surface, which were chosen from 8 for a low energy and a wide gap. First the learned potential PET-MAD-S 1.6 quenched them from the melt at about 60 K/ps, with springs to keep hot anions from pairing. r²SCAN then aged each by keeping whichever of over 100 local disturbances lowered it, and r²SCAN+rVV10 relaxed it to zero stress. Plain r²SCAN then relaxed its atoms once more. Each site is a random Al atom of a cell. The film only relaxes about the defect, and isn't melted or annealed with it, so an impurity that was there during growth may be bonded otherwise. Our plane-wave PAW DFT code relaxed each charge at fixed volume and spin, first in r²SCAN (500 eV) from distorted starts and from the neighbouring charges' structures, and then in HSE06 (450 eV) from the best of those, at the k-point (¼, ¼, ¼), with Γ too for the band edges. Spin–orbit coupling and zero-point motion are left out. Charged cells have Kumagai and Oba's correction, and vertical levels that of Gake et al., both in our own code, with the film's dielectric constants from perturbation theory in r²SCAN, at Γ in one to three of its cells.", "known_error": "In our tests, mostly on vacancies, H and main-group guests in oxides and nitrides, a site's thermodynamic level in HSE06 moved by 0.05 eV in VASP at the same structures (root mean square), by 0.2 in a cell four times as large, and by 0.2 with 60% more starts, which moved a mean of six sites by 0.1. Most hardly moved, and a few by 1 eV or more. Those starts moved HSE06's vertical levels by 0.4 eV, and formation energies in both HSE06 and r²SCAN by 0.2, apart from two sites in Si₃N₄. Where we compared them, HSE06's gaps of such cells lay from about 1.5 eV under measured ones (SiO₂ and AlN) to about 1 over (Nb₂O₅), so whether a level near an edge is in a real film's gap isn't settled.", "check_against_measurements": "In HSE06, eleven vertical levels in amorphous oxides were 0.9 eV from measured absorption, photoemission and detrapping energies (root mean square), which misses our bar of 0.6, though an absorption also has the attraction that these leave out. The error in a change was 1.2 eV, against 2.1 for predicting none. HSE06's thermodynamic levels in two silicate glasses failed against redox potentials in melts: under 80% of pairs were in order, and changes were worse than predicting none. A melt compensates each charge and these cells don't, and the errors follow the defect's charge, by about 1 eV for each unit.", "definitions": "A level is the Fermi level at which two relaxed charges are equal in energy, whatever barrier lies between them. A vertical level keeps the atoms of its first charge, and has no attraction between electron and hole. Each method's edges are its own highest filled and lowest empty levels of the same cell with nothing added. They can be tail states, and they and the film's own traps can lie on the miscoordinated atoms that a fast quench leaves. U is the level at which a charge gains an electron less that at which it loses one. It is given only at sites where every carrier is on or beside the defect, and the spin on the In changes in both steps with no bond between anions made or broken, so its mean needn't be the difference of the mean levels. A carrier counts as spread if under about half of it lies in a sphere of 15 atoms' volume. So small a cell can't hold a shallow, hydrogen-like state. A state with no unpaired electron is spin-restricted. Each method has its own state of each charge, which is the lowest that it found, except that one with a spread carrier has to be 0.7 eV lower to count, and one with a carrier trapped elsewhere 0.5 eV. Charges that weren't tried can be lower, as the film itself can trap further carriers. A bond is any contact within 0.45 Å of the covalent radii's sum that no third atom bridges at over 80°. Formation energies have the Fermi level at the method's own valence edge, and exchange atoms with tetragonal In and fcc Al. They leave out what the glass itself gained, where undoing the defect shows a gain. If the In held all the change, its formal valence would be the charge plus 3.", "charges_tried": ["+1", "0", "−1", "−2"], "sites": 6, "levels": [{"charges": "+1/0", "above_valence_edge_in_hse06_ev": {"mean": 0.63, "standard_deviation": 0.28, "sites": 6}, "below_conduction_edge_in_hse06_ev": {"mean": 4.83, "standard_deviation": 0.22, "sites": 6}, "above_valence_edge_by_site_in_hse06_ev": [0.56, 0.95, 0.93, 0.69, 0.27, 0.38], "above_valence_edge_where_all_carriers_are_on_or_beside_the_defect_in_hse06_ev": {"mean": 0.27, "sites": 1}, "above_valence_edge_in_r2scan_ev": {"mean": -0.1, "standard_deviation": 0.26, "sites": 6}, "notes_on_hse06": ["At 5 of the 6 sites a carrier lies mainly on the film's atoms beyond the defect's first neighbours at charge +1, in a trap that the film has anyway or that the defect made.", "At 1 of the 6 sites the spin changes on the atoms beside the In, and hardly on the In itself."]}, {"charges": "0/−1", "above_valence_edge_in_hse06_ev": {"mean": 5.19, "standard_deviation": 0.26, "sites": 6}, "below_conduction_edge_in_hse06_ev": {"mean": 0.27, "standard_deviation": 0.17, "sites": 6}, "above_valence_edge_by_site_in_hse06_ev": [5.61, 5.14, 5.33, 4.96, 5.17, 4.92], "above_valence_edge_in_r2scan_ev": {"mean": 4.24, "standard_deviation": 0.23, "sites": 6}}, {"charges": "−1/−2", "above_valence_edge_in_hse06_ev": {"mean": 4.02, "standard_deviation": 0.51, "sites": 6}, "below_conduction_edge_in_hse06_ev": {"mean": 1.44, "standard_deviation": 0.55, "sites": 6}, "above_valence_edge_by_site_in_hse06_ev": [4.36, 3.98, 3.5, 3.63, 4.87, 3.8], "above_valence_edge_in_r2scan_ev": {"mean": 3.18, "standard_deviation": 0.52, "sites": 6}}, {"charges": "0/−2", "above_valence_edge_in_hse06_ev": {"mean": 4.61, "standard_deviation": 0.32, "sites": 6}, "below_conduction_edge_in_hse06_ev": {"mean": 0.86, "standard_deviation": 0.32, "sites": 6}, "above_valence_edge_by_site_in_hse06_ev": [4.99, 4.56, 4.42, 4.29, 5.02, 4.36], "above_valence_edge_in_r2scan_ev": {"mean": 3.71, "standard_deviation": 0.32, "sites": 6}}], "vertical_levels": [{"from_charge": "+1", "to_charge": "0", "above_valence_edge_in_hse06_ev": {"mean": 2.08, "sites": 1}, "below_conduction_edge_in_hse06_ev": {"mean": 3.23, "sites": 1}, "above_valence_edge_by_site_in_hse06_ev": [null, null, null, null, 2.08, null], "notes_on_hse06": ["At 5 of the 6 sites there is no value, as a carrier lay away from the defect, the orbital nearest the gap wasn't the defect's, the changed state wasn't found on it, or a calculation failed. The mean leaves such sites out."]}, {"from_charge": "−1", "to_charge": "0", "above_valence_edge_in_hse06_ev": {"mean": 2.95, "standard_deviation": 0.56, "sites": 6}, "below_conduction_edge_in_hse06_ev": {"mean": 2.52, "standard_deviation": 0.54, "sites": 6}, "above_valence_edge_by_site_in_hse06_ev": [3.58, 3.28, 1.94, 2.88, 3.08, 2.91]}, {"from_charge": "−1", "to_charge": "−2", "above_valence_edge_in_hse06_ev": {"mean": 5.93, "standard_deviation": 0.4, "sites": 5}, "below_conduction_edge_in_hse06_ev": {"mean": -0.44, "standard_deviation": 0.4, "sites": 5}, "above_valence_edge_by_site_in_hse06_ev": [6.38, 6.06, 5.29, 5.92, null, 6.01], "notes_on_hse06": ["At 4 of the 6 sites it lies within the conduction band.", "At 1 of the 6 sites there is no value, as a carrier lay away from the defect, the orbital nearest the gap wasn't the defect's, the changed state wasn't found on it, or a calculation failed. The mean leaves such sites out."]}, {"from_charge": "−2", "to_charge": "−1", "above_valence_edge_in_hse06_ev": {"mean": 2.18, "standard_deviation": 0.67, "sites": 6}, "below_conduction_edge_in_hse06_ev": {"mean": 3.28, "standard_deviation": 0.7, "sites": 6}, "above_valence_edge_by_site_in_hse06_ev": [2.6, 1.88, 2.11, 1.25, 3.23, 2.03]}], "u_by_charge_in_hse06_ev": {"−1": {"mean": -1.16, "standard_deviation": 0.5, "sites": 6}}, "states_in_hse06": [{"charge": "+1", "sites_by_where_its_carriers_lie": {"some trapped elsewhere in the film": 5, "on or beside the defect": 1}, "sites_where_it_is_the_lowest_of_the_charges_tried_somewhere_in_the_gap": 6, "sites_by_unpaired_electrons": {"1": 6}, "sites_by_element_with_most_spin": {"O": 6}, "the_guests_spin_and_bonds_are_of": "the 1 of these sites with no carrier elsewhere", "spin_on_the_added_In_where_the_state_has_unpaired_electrons": {"mean": 0.01, "sites": 1}, "bonds_of_the_added_In": {"O": {"mean_number": 5.0, "mean_length_angstrom": 2.06}}, "formation_energy_in_r2scan_ev": {"mean": 4.19, "standard_deviation": 0.57, "sites": 6}}, {"charge": "0", "sites_where_it_is_the_lowest_of_the_charges_tried_somewhere_in_the_gap": 6, "sites_by_unpaired_electrons": {"0": 6}, "bonds_of_the_added_In": {"O": {"mean_number": 5.2, "mean_length_angstrom": 2.1}}, "formation_energy_in_r2scan_ev": {"mean": 4.09, "standard_deviation": 0.43, "sites": 6}}, {"charge": "−1", "sites_by_where_its_carriers_lie": {"on or beside the defect": 6}, "sites_where_it_is_the_lowest_of_the_charges_tried_somewhere_in_the_gap": 0, "sites_by_unpaired_electrons": {"1": 6}, "sites_by_element_with_most_spin": {"In": 6}, "spin_on_the_added_In_where_the_state_has_unpaired_electrons": {"mean": 0.36, "standard_deviation": 0.09, "sites": 6}, "bonds_of_the_added_In": {"O": {"mean_number": 4.8, "mean_length_angstrom": 2.21}, "Al": {"mean_number": 0.2, "mean_length_angstrom": 2.71}}, "formation_energy_in_r2scan_ev": {"mean": 8.33, "standard_deviation": 0.37, "sites": 6}}, {"charge": "−2", "sites_by_where_its_carriers_lie": {"on or beside the defect": 6}, "sites_where_it_is_the_lowest_of_the_charges_tried_somewhere_in_the_gap": 6, "sites_by_unpaired_electrons": {"0": 6}, "bonds_of_the_added_In": {"O": {"mean_number": 3.7, "mean_length_angstrom": 2.27}, "Al": {"mean_number": 0.8, "mean_length_angstrom": 2.74}}, "formation_energy_in_r2scan_ev": {"mean": 11.51, "standard_deviation": 0.81, "sites": 6}}], "film": {"cells": 6, "atoms_in_a_cell": {"Al": 44, "O": 66}, "atoms_of_all_its_cells_by_number_of_bonds_in_r2scan": {"Al": {"4": 123, "5": 122, "6": 19}, "O": {"2": 13, "3": 342, "4": 41}}, "density_in_r2scan_rvv10_g_per_cm3": 3.18, "static_dielectric_constant_in_r2scan": 7.95, "electronic_dielectric_constant_in_r2scan": 2.79, "gap_in_hse06_ev": 5.46, "gap_in_r2scan_ev": 4.36, "cells_found_to_trap_one_hole_stably_with_nothing_added_in_hse06": "6 of 6", "level_of_that_hole_above_valence_edge_in_hse06_ev": {"mean": 0.62, "standard_deviation": 0.25, "sites": 6}, "cells_found_to_trap_one_electron_stably_with_nothing_added_in_hse06": "0 of 6"}, "run_times": ["a batch of r²SCAN relaxations in our DFT code, 115 runs (110 atoms): 11 to 597 s each on 16 vCPUs (AMD EPYC).", "a batch of r²SCAN single points in our DFT code, 6 runs (110 atoms): 9 to 12 s each on 16 vCPUs (AMD EPYC).", "a batch of HSE06 relaxations in our DFT code, 39 runs (110 atoms): 38 to 2,851 s each on 16 vCPUs (AMD EPYC, Intel Xeon).", "a batch of HSE06 single points in our DFT code, 12 runs (110 atoms): 19 to 377 s each on 16 vCPUs (AMD EPYC)."]}